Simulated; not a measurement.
{"title": "H₂O(g) → OH* + H*, at an adatom and the nearest rest atom (bare Al and bare Al) on AlN(0001)-2×2 with Al adatoms", "sort": "dissociative adsorption", "process": "epitaxy on AlN from the vapour, or its doping, pretreatment or contamination", "equation": "H₂O(g) → OH* + H*", "surface": "AlN(0001)-2×2 with Al adatoms: the face that ends in Al, with one adatom over a second-layer atom (the T4 site) and one rest atom in each 2×2 unit. It is clean. The site is an adatom and the nearest rest atom (Al and Al), which are bare. In the equation, * marks a group on the surface.", "molecules": ["water"], "series": [{"series": "dissociative adsorption, as the crystal changes (reaction: H₂O(g) → OH* + H*; face: (0001)-2×2 with metal adatoms; cover of the other sites: none; site: an adatom and the nearest rest atom)", "what_changes": "the crystal", "here": "AlN, at an adatom and the nearest rest atom (bare Al and bare Al)"}, {"series": "dissociative adsorption, as the reaction changes (crystal: AlN; face: (0001)-2×2 with metal adatoms; cover of the other sites: none; at an adatom and the nearest rest atom (bare Al and bare Al))", "what_changes": "the reaction", "here": "H₂O(g) → OH* + H*"}, {"series": "dissociative adsorption, as the face changes (reaction: H₂O(g) → OH* + H*; crystal: AlN; cover of the other sites: none)", "what_changes": "the face", "here": "(0001)-2×2 with metal adatoms, at an adatom and the nearest rest atom (bare Al and bare Al)"}], "method": {"slab": "The slab has 8 atomic layers, and was built at the bulk's r²SCAN+rVV10 lattice constants. Its lowest two layers are held, as is the underside's ending of H on three dangling bonds in four and BF₃ on the fourth. The top's reconstruction and cover were chosen, and weren't tested against others. For this record DFT relaxed all but the 45 held atoms of the slab's 120 (Al₅₁B₃N₄₈H₉F₉), in a periodic cell of 10.75 by 10.75 Å at 120° (1.00 nm²) that is 27.5 Å high. Any DFT that went into making the slab beforehand, as for its lattice constants, was done in our DFT code, another plane-wave PAW code.", "dft": "Plane-wave PAW DFT in VASP 6.6.1, with a cutoff of 500 eV, a 2×2 mesh of k-points shifted from Γ by 0.5 and 0.5 of a step, Gaussian smearing of 0.02 eV and a dipole correction. Each gas is one molecule in a box, at the same cutoff. The PAW datasets are VASP's Al, B_GW, F_GW_new, H_GW, N_GW_new and O_GW_new, whose projectors are applied in real space on slabs. Structures were converged on r²SCAN+rVV10's own forces, to 0.03 eV/Å unless a doubt says otherwise, by our optimiser, in which a learned potential only chooses the next point. Each energy is then a single point from a fresh start, with its total moment held at a whole number. Where a closed shell on a slab had orbitals that polarise easily, or a narrow gap, a start with opposed moments was tried too, and a triplet if that won, if the gap was narrow or, in r²SCAN+rVV10, if one atom had filled and empty levels close together. A molecule with a small gap was tried at other total moments. Other methods began from r²SCAN+rVV10's moments, and on a slab kept an open shell's total. The lowest state is given, and that search can miss a lower one. The values in HSE06-D3(BJ), rev-vdW-DF2 and RPBE are such single points on r²SCAN+rVV10's structures, and not those methods' own minima or saddles. RPBE has no dispersion term, so can put a state that dispersion binds, as it does a large adsorbed molecule, far too high. Short launches in RPBE start each run, seed its spins, and print the charges of r²SCAN+rVV10's orbitals, which they then hold still. Their energies and forces, of which VASP can warn, aren't used.", "search": "Paths were searched with the potential PET-MAD (PET-MAD-S 1.6, learned from r²SCAN without spin), with D3(BJ) added. From 2 choices of reacting atoms it relaxed 102 poses with the bonds half made, tried to climb from 8 of them to saddles, and drove the bonds from 10 other starts, and found 13 paths, repeats included. The choices were of these sorts: OH goes to the Al adatom and H to the Al rest atom; OH goes to the Al rest atom and H to the Al adatom. One of the lowest paths was then tried in DFT. Each saddle has a negative curvature in DFT, and was followed down on both sides. A lower path, or another reaction altogether, may exist. Any barrier between the gas and the path's start wasn't searched for in DFT.", "zero_point_terms": "They are harmonic, from the vibrations of 11 atoms at and around the reacting bonds, with all the others held. Each is for r²SCAN+rVV10's own states, and needn't suit a method whose value is between others. DFT's are from central differences of 0.03 Å, which soften the turning of an X–H, so that a free H₂'s or HF's reads up to about 200i cm⁻¹. "}, "known_errors": ["This sort of step missed our check against measurements. Against 3 measured activation energies of hydrides' and HCl's sticking on Si(001) and Ge(001), with zero-point terms added and the lowest of our mechanisms for each, r²SCAN+rVV10 was off by 0.33 eV on average (98% of their mean size), and too low in each. On the same structures the error was 0.26 eV (77%) in HSE06-D3(BJ), 0.21 eV (62%) in rev-vdW-DF2, 0.19 eV (57%) in RPBE. An apparent activation energy of sticking is only a rough measure of the saddle's energy from the gas. These checks, and any counts of repeated searches, are from calculations in our DFT code, another code. On our DFT code's structures for 81 cases, VASP's barriers and energies differed from that code's by a mean 0.016 eV in r²SCAN+rVV10 (1.4% of their mean size), by 0.009 eV or less in HSE06-D3(BJ) and RPBE (under 1%), and by 0.031 eV in rev-vdW-DF2 (3%). In the 38 quickest of 64 cases that were repeated whole, r²SCAN+rVV10's values differed by a median 0.013 eV (1%). But three of those searches ended with another path or site, and had values up to fourfold, or 1.5 eV, apart.", "In 94 random steps of this kind, a second search with two to four times the tries found a path more than 0.1 eV lower, or one with no barrier, in 6, where barriers averaged 1.0 eV. Six slower ones hadn't ended, and neither search can find a mechanism that wasn't among its routes.", "In our DFT code, a finer k-mesh moved barriers and reaction energies by under 0.01 eV on average (under 1%), and by 0.17 eV at most.", "Energies are electronic ones, extrapolated to no smearing, with no zero-point, thermal or entropy terms and no spin–orbit coupling. They hold for this slab and coverage, and the slab's size wasn't varied for this case."], "reacting_bonds": {"site_and_mechanism": "OH goes to the Al rest atom and H to the Al adatom", "bonds_to_form": ["O121–Al3", "H122–Al119"], "bonds_to_break": ["O121–H122"]}, "outcome": "One saddle was found on the path.", "values": [{"quantity": "barrier", "definition": "The energy of the saddle less that of the path's start.", "eV": {"r²SCAN+rVV10": 0.32, "HSE06-D3(BJ)": 0.42, "rev-vdW-DF2": 0.28, "RPBE": 0.33}, "agreement": "The slab's 3 methods with dispersion span 0.14 eV, or 44% of r²SCAN+rVV10's value.", "zero_point_term_to_add_eV": {"r²SCAN+rVV10": -0.15}}, {"quantity": "saddle's energy from the gas", "definition": "The energy of the saddle less that of the reactants apart. It's negative where the saddle lies below the gas's level.", "eV": {"r²SCAN+rVV10": -1.55, "HSE06-D3(BJ)": -1.41, "rev-vdW-DF2": -1.39, "RPBE": -0.86}, "agreement": "The slab's 3 methods with dispersion agree on the sign, and span 0.16 eV, or 10% of r²SCAN+rVV10's value. RPBE, without dispersion, has the same sign as r²SCAN+rVV10.", "zero_point_term_to_add_eV": {"r²SCAN+rVV10": -0.07}}, {"quantity": "reverse barrier", "definition": "The energy of the saddle less that of the path's end.", "eV": {"r²SCAN+rVV10": 1.22, "HSE06-D3(BJ)": 1.25, "rev-vdW-DF2": 1.19, "RPBE": 1.15}, "agreement": "The slab's 3 methods with dispersion span 0.06 eV, or 5% of r²SCAN+rVV10's value.", "zero_point_term_to_add_eV": {"r²SCAN+rVV10": -0.08}}, {"quantity": "adsorption energy", "definition": "The energy of the path's start less that of the reactants apart. It's negative where the gas binds, before it reacts. Only places near the reacting sites were searched.", "eV": {"r²SCAN+rVV10": -1.87, "HSE06-D3(BJ)": -1.83, "rev-vdW-DF2": -1.67, "RPBE": -1.19}, "agreement": "The slab's 3 methods with dispersion agree on the sign, and span 0.20 eV, or 11% of r²SCAN+rVV10's value. RPBE, without dispersion, has the same sign as r²SCAN+rVV10.", "zero_point_term_to_add_eV": {"r²SCAN+rVV10": 0.08}}, {"quantity": "reaction energy", "definition": "The energy of the path's end less that of the reactants apart. It's negative where the step releases energy. The product is the minimum in which this path ends, and may not be the lowest.", "eV": {"r²SCAN+rVV10": -2.76, "HSE06-D3(BJ)": -2.65, "rev-vdW-DF2": -2.57, "RPBE": -2.01}, "agreement": "The slab's 3 methods with dispersion agree on the sign, and span 0.19 eV, or 7% of r²SCAN+rVV10's value. RPBE, without dispersion, has the same sign as r²SCAN+rVV10.", "zero_point_term_to_add_eV": {"r²SCAN+rVV10": 0.0}}], "rate_constants": {"about": "log₁₀ of rates in s⁻¹ over one saddle at one site, by harmonic transition-state theory. Each takes its method's energies, and r²SCAN+rVV10's quantum vibrations of the atoms that the zero-point terms cover, with those under 50 cm⁻¹ raised to that. The spread is that of the methods with dispersion. It isn't the whole error, since tunnelling, other paths, anharmonic motion and the other atoms' entropy are left out. None is given where a barrier is too low for the theory, or from a molecule that the method binds by under 3kT. They haven't been checked against measurements, and aren't rates of growth or etching.", "tables": [{"of": "From the path's start over the saddle. The molecule can desorb instead, so this doesn't rank gases by how readily they react.", "rates": [{"celsius": 1100, "log10_per_second": {"r²SCAN+rVV10": 12.5, "HSE06-D3(BJ)": 12.1, "rev-vdW-DF2": null, "RPBE": 12.4}}, {"celsius": 1350, "log10_per_second": {"r²SCAN+rVV10": null, "HSE06-D3(BJ)": 12.3, "rev-vdW-DF2": null, "RPBE": 12.6}}, {"celsius": 1600, "log10_per_second": {"r²SCAN+rVV10": null, "HSE06-D3(BJ)": 12.5, "rev-vdW-DF2": null, "RPBE": null}}]}, {"of": "Backwards from the path's end over the saddle.", "rates": [{"celsius": 1100, "log10_per_second": {"r²SCAN+rVV10": 8.6, "HSE06-D3(BJ)": 8.5, "rev-vdW-DF2": 8.7, "RPBE": 8.8}, "spread_in_decades": 0.2}, {"celsius": 1350, "log10_per_second": {"r²SCAN+rVV10": 9.3, "HSE06-D3(BJ)": 9.2, "rev-vdW-DF2": 9.4, "RPBE": 9.5}, "spread_in_decades": 0.2}, {"celsius": 1600, "log10_per_second": {"r²SCAN+rVV10": 9.8, "HSE06-D3(BJ)": 9.7, "rev-vdW-DF2": 9.8, "RPBE": 9.9}, "spread_in_decades": 0.1}]}]}, "notes": ["HSE06-D3(BJ)'s exact exchange is on VASP's coarser grid (PRECFOCK = Fast). "], "states": {"about": "All of these are r²SCAN+rVV10's, unless a key names another method. An atom's number is its place in the cell, and a bonded neighbour is any atom within about 1.3 times the sum of the covalent radii, which at a saddle can be a mere contact. Energies count from the surface before the step, with any arriving gas far away. An imaginary wavenumber is from DFT's curvature along a direction that the optimiser's model gave, so its size is roughly a lower limit. Stiff vibrations are the harmonic ones above 1300 cm⁻¹, of the atoms around the reacting bonds alone. A slab's gap and edges are those of the whole thin slab at its k-points, surface states and underside included, so they aren't the material's own. Those points omit Γ, so they can overstate even the slab's gap, and serve only to compare states. Where a molecule has no bound empty level, its LUMO is a state of its box. The dipole is the whole cell's, and is positive where its positive end is on top. Bader's charges are from VASP's smooth valence density, in basins that critic2 found, and in tests lay up to 0.23 e from those of our DFT code (about 6% of Si's, and 10% of H's). Bader's charges are left out where their basins were doubtful, and on a slab with covalent bonds between like atoms, where their signs can mislead. Hirshfeld's are on another scale, and are usually several times smaller. ", "in_order": [{"state": "the surface before the step", "is": "a minimum", "bonded_neighbours_Å": {"Al3": "N17 1.86, N13 1.86, N15 1.86", "Al119": "Al6 2.53, Al4 2.53, Al1 2.53"}, "hirshfeld_charges_e": {"Al3": 0.49, "Al119": -0.02}, "gap_eV": {"r²SCAN+rVV10": 1.51, "HSE06-D3(BJ)": 1.88}, "band_edges_from_the_vacuum_eV": {"r²SCAN+rVV10": {"highest_filled": -4.51, "lowest_empty": -3.0}, "HSE06-D3(BJ)": {"highest_filled": -4.66, "lowest_empty": -2.78}}, "dipole_e_Å": 0.69}, {"state": "the arriving gas", "is": "a molecule of H₂O", "lengths_Å": {"O121–H122": 0.96}, "stiff_vibrations_per_cm": [1631, 3777, 3881], "bonded_neighbours_Å": {"O121": "H123 0.96, H122 0.96", "H122": "O121 0.96"}, "bader_charges_e": {"O121": -1.24, "H122": 0.61}, "hirshfeld_charges_e": {"O121": -0.31, "H122": 0.15}, "homo_lumo_gap_eV": {"r²SCAN+rVV10": 7.2, "HSE06-D3(BJ)": 7.96}}, {"state": "the path's start", "is": "a minimum", "energy_eV": -1.87, "lengths_Å": {"O121–Al3": 1.87, "H122–Al119": 2.59, "O121–H122": 1.0}, "stiff_vibrations_per_cm": [1493, 3015, 3060], "bonded_neighbours_Å": {"Al3": "O121 1.87, N17 1.88, N15 1.88, N13 1.90", "Al119": "Al4 2.50, Al6 2.56, Al1 2.57", "O121": "H123 1.00, H122 1.00, Al3 1.87", "H122": "O121 1.00"}, "hirshfeld_charges_e": {"Al3": 0.42, "Al119": -0.04, "O121": -0.17, "H122": 0.11}, "gap_eV": {"r²SCAN+rVV10": 1.45, "HSE06-D3(BJ)": 1.86}, "dipole_e_Å": 0.78}, {"state": "the saddle", "is": "a saddle", "energy_eV": -1.55, "lengths_Å": {"O121–Al3": 1.8, "H122–Al119": 1.98, "O121–H122": 1.35}, "angles_deg": {"H122–O121–Al3": 98, "O121–H122–Al119": 157}, "imaginary_wavenumber_per_cm": 1208, "stiff_vibrations_per_cm": [3536], "bonded_neighbours_Å": {"Al3": "O121 1.80, N15 1.90, N17 1.90, N13 1.92", "Al119": "H122 1.98, Al4 2.51, Al6 2.54, Al1 2.61", "O121": "H123 0.98, Al3 1.80", "H122": "Al119 1.98"}, "hirshfeld_charges_e": {"Al3": 0.41, "Al119": 0.03, "O121": -0.25, "H122": 0.01}, "gap_eV": {"r²SCAN+rVV10": 1.44, "HSE06-D3(BJ)": 1.84}, "dipole_e_Å": 0.75}, {"state": "the path's end", "is": "a minimum", "energy_eV": -2.76, "lengths_Å": {"O121–Al3": 1.72, "H122–Al119": 1.76, "O121–H122": 2.98}, "stiff_vibrations_per_cm": [1471, 3786], "bonded_neighbours_Å": {"Al3": "O121 1.72, N17 1.92, N15 1.92, N13 1.94", "Al119": "H122 1.76, Al4 2.52, Al6 2.52, Al1 2.81", "O121": "H123 0.96, Al3 1.72", "H122": "Al1 1.71, Al119 1.76"}, "hirshfeld_charges_e": {"Al3": 0.4, "Al119": 0.15, "O121": -0.37, "H122": -0.11}, "gap_eV": {"r²SCAN+rVV10": 1.26, "HSE06-D3(BJ)": 1.67}, "dipole_e_Å": 0.71, "other_bonds_since_the_reactants": "Al1–H122 formed"}]}, "structures": {"about": "Positions in Å of the reacting groups and the atoms that hold them, with the vacuum along +z. The slab is periodic in its plane, so two bonded atoms may be printed a cell apart. The minima and saddles are r²SCAN+rVV10's.", "the path's start": "Al1 3.60 0.02 16.13; Al3 0.89 1.56 16.06; Al4 6.25 1.55 16.14; Al6 3.60 3.08 16.15; N13 1.80 -0.01 15.50; N15 -0.91 1.55 15.52; N17 1.80 3.11 15.52; Al119 4.54 1.55 17.96; O121 0.99 1.40 17.92; H122 1.96 1.33 18.14; H123 0.56 0.52 18.14", "the saddle": "Al1 3.59 0.03 16.10; Al3 0.90 1.55 16.13; Al4 6.25 1.53 16.11; Al6 3.60 3.11 16.11; N13 1.80 -0.02 15.48; N15 -0.90 1.55 15.53; N17 1.80 3.11 15.52; Al119 4.54 1.61 17.95; O121 1.28 1.43 17.88; H122 2.61 1.20 17.79; H123 0.88 0.62 18.26", "the path's end": "Al1 3.57 0.02 16.03; Al3 0.89 1.56 16.20; Al4 6.30 1.52 16.11; Al6 3.55 3.12 16.10; N13 1.79 -0.01 15.49; N15 -0.91 1.55 15.52; N17 1.77 3.11 15.50; Al119 4.61 1.78 17.96; O121 1.10 1.58 17.91; H122 3.76 0.26 17.71; H123 0.66 0.88 18.40"}, "run_times": ["relaxations with the learned potential PET-MAD and D3(BJ) (120 atoms): 44 s on 8 vCPUs (AMD EPYC).", "search for the step's paths with the learned potential PET-MAD and D3(BJ) (123 atoms): 2,636 s on 16 vCPUs (AMD EPYC).", "r²SCAN+rVV10 relaxation in VASP, with the learned potential PET-MAD choosing the steps, 2 runs (120 to 123 atoms): 626 to 1,085 s each on 32 vCPUs (AMD EPYC, Intel Xeon).", "r²SCAN+rVV10 single point in VASP, after a rough start in RPBE, 5 runs (120 to 123 atoms): 374 to 649 s each on 32 vCPUs (AMD EPYC, Intel Xeon).", "r²SCAN+rVV10 relaxation of a molecule in VASP, with the learned potential PET-MAD choosing the steps (3 atoms): 133 s on 8 vCPUs (Intel Xeon).", "r²SCAN+rVV10 single point of a molecule in VASP, after a rough start in RPBE (3 atoms): 155 s on 8 vCPUs (AMD EPYC).", "r²SCAN+rVV10 search for saddles and their ends in VASP, with the learned potential PET-MAD choosing the steps (123 atoms): 4,054 s on 32 vCPUs (Intel Xeon).", "rev-vdW-DF2 single point of a molecule in VASP, after a rough start in RPBE (3 atoms): 42 s on 8 vCPUs (AMD EPYC).", "RPBE single point of a molecule in VASP, after a rough start in RPBE (3 atoms): 24 s on 8 vCPUs (AMD EPYC).", "HSE06-D3(BJ) single point of a molecule in VASP, after a rough start in RPBE (3 atoms): 37 s on 8 vCPUs (AMD EPYC).", "rev-vdW-DF2 single point in VASP, after a rough start in RPBE, 4 runs (120 to 123 atoms): 280 to 465 s each on 16 vCPUs (AMD EPYC, Intel Xeon).", "RPBE single point in VASP, after a rough start in RPBE, 4 runs (120 to 123 atoms): 244 to 512 s each on 16 vCPUs (AMD EPYC, Intel Xeon).", "HSE06-D3(BJ) single point in VASP, after a rough start in RPBE, 4 runs (120 to 123 atoms): 1,385 to 2,312 s each on 32 vCPUs (AMD EPYC, Intel Xeon).", "r²SCAN+rVV10 force constants by finite differences in VASP, 4 runs (120 to 123 atoms): 6,438 to 10,864 s each on 32 vCPUs (AMD EPYC).", "r²SCAN+rVV10 force constants by finite differences in VASP (3 atoms): 594 s on 8 vCPUs (AMD EPYC)."]}